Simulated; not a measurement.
{"material": "amorphous Zr₀.₆Al₀.₄O₁.₈ on 4H-SiC", "family": "amorphous insulators on GaN and silicon carbide", "design": {"channel": "4H-SiC", "host": "Zr", "guest": "Al", "share": 0.4, "nitrogen": 0}, "what": "one cell of amorphous Zr₀.₆Al₀.₄O₁.₈", "formula": "Al16Zr24O72", "method": "Quenched from the melt with the learned potential PET-MAD, which also gave the vibrations, and relaxed with its cell in r²SCAN (our DFT code). The gap with vibrations is from one snapshot, so its difference from the gap at rest is noisy. A gap is at Γ. It passes over one filled level for every 20 anions, and up to as many empty ones that are spread over fewer than ten atoms. The optical permittivity is from r²SCAN in VASP.", "check_against_measurements": {"summary": "Barriers for holes were compared with 18 photoemission values from three groups, mostly of simple oxides on GaN. A change of insulator within one group's values was 0.63 eV off, against 1.03 eV for predicting no change, but among the metal oxides alone it was hardly better than predicting no change. Barriers for electrons failed the same check (1.6 eV off, no better than no change), and oxynitrides, the interface's own dipole and the other properties are unchecked.", "properties": {"barrier for holes": {"bar": "missed, with an error in a change of 0.63 eV, where 0.5 was allowed and predicting no change gives 1.03", "least_change_taken_as_resolved": "0.65 eV"}}, "failed": {"barrier for electrons": "an error in a change of 1.63 eV, against a bar of 0.50 and 1.60 for predicting no change"}}, "known_limit": "Against 12 measured cases on GaN and SiC, ten of this method's conduction edges were within about 0.8 eV, as often high as low. MgO's was about 3 eV too low, and that of an oxide of Al and Ti 1.5 eV too high. So a change in the barrier for electrons between insulators was no better than predicting none.", "caveats": ["By our own rule, a cell is partly crystallised if its cations' strongest Bragg peak is over half a perfect crystal's. Glassy ones have 0.15 to 0.4 of it, and some lie between.", "The hybrid's gaps of these glasses can miss those of real films by about 2 eV either way. Silica's is 9.9 eV against a measured 8.9 (Afanas'ev and Stesmans, 2000), and MgO's barriers on GaN are 2.3 eV for holes and 0.1 for electrons, against a measured 1.2 and 2.8 (Supardan and colleagues, 2019)."], "quench_ps": 13.8, "partly_crystallised": false, "density_g_cm3": 4.543, "optical_permittivity_zz": 3.843, "gap_ev": {"r2scan": 4.315, "hse06": 5.435, "dielectric_dependent_pbe0": 6.303, "dielectric_dependent_pbe0_with_vibrations": 5.794}, "cations": {"Al": {"anions_around": 4.562, "median_bond_angstrom": 1.798}, "Zr": {"anions_around": 6.583, "median_bond_angstrom": 2.14}}, "largest_force_left_ev_angstrom": 0.028, "structure_from_learned_potential": {"lattice_angstrom": [[11.147, 0.0, 0.0], [0.0, 11.147, 0.0], [0.0, 0.0, 11.147]], "sites_fractional": [["O", 0.9752, 0.3841, 0.316], ["Al", 0.7271, 0.5913, 0.3719], ["Al", 0.6693, 0.2689, 0.1169], ["Al", 0.5277, 0.7682, 0.3746], ["Zr", 0.6841, 0.2265, 0.7887], ["O", 0.19, 0.6631, 0.645], ["O", 0.3541, 0.3396, 0.1313], ["O", 0.4207, 0.0454, 0.5561], ["Zr", 0.7719, 0.1018, 0.4705], ["O", 0.218, 0.2775, 0.3469], ["O", 0.9236, 0.5222, 0.6344], ["Zr", 0.7285, 0.8331, 0.0411], ["Al", 0.0919, 0.6647, 0.5], ["O", 0.1617, 0.0791, 0.5683], ["O", 0.6014, 0.5067, 0.3241], ["O", 0.5069, 0.2229, 0.7477], ["O", 0.5991, 0.3879, 0.5924], ["O", 0.4105, 0.0893, 0.2751], ["O", 0.7434, 0.3192, 0.248], ["Al", 0.8548, 0.4301, 0.225], ["Zr", 0.0865, 0.9771, 0.4539], ["Zr", 0.0184, 0.4976, 0.9686], ["Al", 0.9652, 0.2731, 0.7667], ["Al", 0.3954, 0.0043, 0.411], ["O", 0.9332, 0.6944, 0.4469], ["O", 0.2978, 0.3107, 0.6104], ["Zr", 0.4429, 0.3889, 0.7049], ["O", 0.5823, 0.9137, 0.1288], ["O", 0.9051, 0.1461, 0.8336], ["Al", 0.3442, 0.5578, 0.9097], ["O", 0.0496, 0.3656, 0.8595], ["Zr", 0.2356, 0.9605, 0.1802], ["O", 0.3461, 0.3943, 0.872], ["O", 0.7704, 0.4814, 0.4768], ["O", 0.3648, 0.934, 0.0461], ["O", 0.8616, 0.448, 0.0688], ["Zr", 0.8113, 0.8012, 0.5555], ["O", 0.146, 0.6927, 0.3528], ["Zr", 0.5328, 0.0145, 0.6829], ["O", 0.103, 0.359, 0.0871], ["Zr", 0.2507, 0.2947, 0.9825], ["O", 0.82, 0.2659, 0.4728], ["Zr", 0.745, 0.488, 0.6723], ["Zr", 0.51, 0.0363, 0.9856], ["O", 0.1893, 0.1678, 0.8115], ["O", 0.8242, 0.3272, 0.7141], ["O", 0.673, 0.7274, 0.4291], ["O", 0.6878, 0.8956, 0.6546], ["Zr", 0.7028, 0.501, 0.9798], ["Zr", 0.9805, 0.7151, 0.2594], ["O", 0.1183, 0.4959, 0.4856], ["O", 0.5278, 0.9241, 0.3672], ["O", 0.1001, 0.8283, 0.5496], ["O", 0.9928, 0.1103, 0.3402], ["O", 0.3594, 0.1498, 0.9785], ["Zr", 0.1567, 0.7467, 0.9821], ["O", 0.3144, 0.5325, 0.3048], ["O", 0.6593, 0.658, 0.0505], ["O", 0.4327, 0.572, 0.0429], ["O", 0.4482, 0.3352, 0.3432], ["O", 0.4753, 0.697, 0.2406], ["O", 0.8172, 0.9963, 0.037], ["O", 0.4269, 0.5712, 0.7704], ["O", 0.1938, 0.5506, 0.9622], ["O", 0.6121, 0.1593, 0.3929], ["O", 0.0367, 0.6551, 0.101], ["O", 0.0514, 0.8976, 0.2613], ["Al", 0.877, 0.6893, 0.8059], ["Zr", 0.9036, 0.0006, 0.207], ["Zr", 0.4528, 0.7593, 0.0596], ["O", 0.3869, 0.7354, 0.4468], ["O", 0.6855, 0.1233, 0.6298], ["O", 0.8457, 0.8182, 0.1845], ["O", 0.2092, 0.1428, 0.1625], ["O", 0.9505, 0.1596, 0.1124], ["O", 0.7448, 0.2473, 0.9783], ["Al", 0.3451, 0.2338, 0.2523], ["Zr", 0.3739, 0.6791, 0.6311], ["Zr", 0.2476, 0.0116, 0.8827], ["Zr", 0.9555, 0.3996, 0.5126], ["O", 0.7182, 0.6685, 0.695], ["O", 0.8362, 0.583, 0.2612], ["O", 0.5641, 0.8352, 0.921], ["O", 0.253, 0.9484, 0.3674], ["O", 0.0303, 0.6838, 0.8612], ["O", 0.3979, 0.5122, 0.5548], ["O", 0.5855, 0.1396, 0.1299], ["O", 0.7501, 0.0234, 0.2938], ["O", 0.594, 0.4027, 0.0882], ["O", 0.8871, 0.9531, 0.4945], ["Al", 0.1858, 0.2062, 0.6538], ["Al", 0.5864, 0.0421, 0.2632], ["Al", 0.6365, 0.7917, 0.773], ["Zr", 0.6322, 0.3408, 0.4149], ["O", 0.3272, 0.7274, 0.9232], ["O", 0.167, 0.8695, 0.807], ["O", 0.4919, 0.8028, 0.6879], ["O", 0.778, 0.7921, 0.8729], ["O", 0.9323, 0.7758, 0.686], ["O", 0.0432, 0.2783, 0.6269], ["Al", 0.8629, 0.1368, 0.9807], ["Al", 0.2996, 0.6917, 0.3069], ["O", 0.6343, 0.0616, 0.8578], ["O", 0.4088, 0.994, 0.8165], ["Al", 0.0919, 0.7788, 0.7065], ["Zr", 0.4618, 0.4846, 0.2025], ["Zr", 0.0688, 0.2484, 0.2301], ["Zr", 0.2806, 0.4192, 0.4487], ["O", 0.6324, 0.4245, 0.8217], ["O", 0.2716, 0.7673, 0.1631], ["O", 0.1343, 0.9308, 0.0288], ["O", 0.8436, 0.5441, 0.8624]]}, "structure_after_r2scan": {"lattice_angstrom": [[10.935, -0.038, -0.158], [-0.038, 11.422, -0.122], [-0.158, -0.122, 11.045]], "sites_fractional": [["O", 0.9743, 0.3831, 0.3175], ["Al", 0.7245, 0.5894, 0.3739], ["Al", 0.6712, 0.2687, 0.1094], ["Al", 0.5287, 0.7752, 0.3763], ["Zr", 0.677, 0.2239, 0.7844], ["O", 0.1909, 0.6641, 0.6408], ["O", 0.3524, 0.3337, 0.1292], ["O", 0.4268, 0.0478, 0.56], ["Zr", 0.7751, 0.1074, 0.4704], ["O", 0.2195, 0.279, 0.3484], ["O", 0.9272, 0.5197, 0.6434], ["Zr", 0.7286, 0.8355, 0.0387], ["Al", 0.0956, 0.6664, 0.4946], ["O", 0.1646, 0.0832, 0.5698], ["O", 0.5975, 0.504, 0.3217], ["O", 0.5001, 0.2372, 0.7648], ["O", 0.6024, 0.3754, 0.5958], ["O", 0.4128, 0.0876, 0.2736], ["O", 0.7419, 0.3197, 0.2471], ["Al", 0.8522, 0.4311, 0.2261], ["Zr", 0.0902, 0.9755, 0.4558], ["Zr", 0.0164, 0.4972, 0.9744], ["Al", 0.9719, 0.2714, 0.7714], ["Al", 0.4024, 0.0091, 0.4123], ["O", 0.934, 0.6926, 0.4458], ["O", 0.2992, 0.3179, 0.607], ["Zr", 0.4453, 0.3963, 0.7098], ["O", 0.5801, 0.9213, 0.1258], ["O", 0.9246, 0.1424, 0.836], ["Al", 0.3381, 0.5583, 0.912], ["O", 0.0619, 0.366, 0.8646], ["Zr", 0.2344, 0.9604, 0.1803], ["O", 0.3386, 0.3994, 0.8733], ["O", 0.7704, 0.4809, 0.4772], ["O", 0.3588, 0.9325, 0.0384], ["O", 0.8573, 0.445, 0.0693], ["Zr", 0.8159, 0.8065, 0.5498], ["O", 0.1472, 0.6928, 0.3473], ["Zr", 0.5364, 0.9953, 0.6859], ["O", 0.1019, 0.3558, 0.091], ["Zr", 0.2396, 0.2956, 0.9714], ["O", 0.8228, 0.2693, 0.4807], ["Zr", 0.7465, 0.481, 0.6768], ["Zr", 0.5034, 0.0384, 0.9839], ["O", 0.1894, 0.1744, 0.8082], ["O", 0.8248, 0.326, 0.7303], ["O", 0.6741, 0.7257, 0.4295], ["O", 0.6958, 0.8865, 0.6613], ["Zr", 0.6969, 0.5117, 0.9819], ["Zr", 0.975, 0.7176, 0.2566], ["O", 0.122, 0.5003, 0.4822], ["O", 0.5347, 0.9279, 0.3703], ["O", 0.1017, 0.8301, 0.5513], ["O", 0.9941, 0.1095, 0.3443], ["O", 0.3484, 0.1467, 0.9814], ["Zr", 0.1537, 0.7499, 0.9813], ["O", 0.3166, 0.5345, 0.3001], ["O", 0.6557, 0.666, 0.0556], ["O", 0.4373, 0.5728, 0.0423], ["O", 0.4475, 0.3331, 0.3419], ["O", 0.4732, 0.7076, 0.2402], ["O", 0.8217, 0.9914, 0.0309], ["O", 0.4209, 0.5731, 0.7737], ["O", 0.192, 0.5543, 0.9776], ["O", 0.6134, 0.1621, 0.3912], ["O", 0.0226, 0.6612, 0.094], ["O", 0.0521, 0.8972, 0.2648], ["Al", 0.8779, 0.6795, 0.7993], ["Zr", 0.9062, 0.0017, 0.2072], ["Zr", 0.4534, 0.7609, 0.0581], ["O", 0.3886, 0.736, 0.4474], ["O", 0.684, 0.1146, 0.6304], ["O", 0.8384, 0.8235, 0.1925], ["O", 0.2059, 0.1382, 0.1707], ["O", 0.947, 0.1573, 0.1144], ["O", 0.7451, 0.2358, 0.9725], ["Al", 0.3425, 0.2287, 0.2491], ["Zr", 0.3762, 0.6759, 0.6296], ["Zr", 0.2392, 0.0156, 0.8805], ["Zr", 0.9608, 0.4044, 0.5144], ["O", 0.7173, 0.6576, 0.6985], ["O", 0.8328, 0.5812, 0.261], ["O", 0.5661, 0.8333, 0.9166], ["O", 0.2578, 0.9498, 0.3696], ["O", 0.0366, 0.6779, 0.8515], ["O", 0.4074, 0.5143, 0.5531], ["O", 0.5834, 0.1436, 0.1267], ["O", 0.7518, 0.0298, 0.291], ["O", 0.597, 0.401, 0.0803], ["O", 0.8863, 0.9552, 0.492], ["Al", 0.1902, 0.2125, 0.65], ["Al", 0.5869, 0.0448, 0.2585], ["Al", 0.6428, 0.7826, 0.7739], ["Zr", 0.6326, 0.3403, 0.4132], ["O", 0.3245, 0.7228, 0.922], ["O", 0.164, 0.8668, 0.8125], ["O", 0.4947, 0.8008, 0.6865], ["O", 0.7851, 0.7819, 0.8762], ["O", 0.9309, 0.7717, 0.6847], ["O", 0.0448, 0.2832, 0.6283], ["Al", 0.8648, 0.1293, 0.9758], ["Al", 0.3033, 0.6914, 0.3012], ["O", 0.6269, 0.0603, 0.8524], ["O", 0.3999, 0.9939, 0.8118], ["Al", 0.0926, 0.7753, 0.7068], ["Zr", 0.4576, 0.4758, 0.1945], ["Zr", 0.0657, 0.2477, 0.2321], ["Zr", 0.2858, 0.4222, 0.4433], ["O", 0.6272, 0.4366, 0.8219], ["O", 0.2686, 0.7701, 0.1596], ["O", 0.1236, 0.9319, 0.0315], ["O", 0.846, 0.5431, 0.869]]}, "run_times": ["r²SCAN and HSE06 on the channel's crystal in our DFT code (8 atoms): 8 s on 16 vCPUs (Intel Xeon).", "melt, quench and vibrations of the glass with PET-MAD, 6 runs (112 atoms): 2,454 to 3,212 s each on 4 vCPUs (AMD EPYC).", "r²SCAN relaxation of the glass in our DFT code, 6 runs (112 atoms): 98 to 473 s each on 16 vCPUs (AMD EPYC, Intel Xeon).", "levels of the glass in our DFT code, once with HSE06 and twice with dielectric-dependent PBE0, 6 runs (112 atoms): 279 to 484 s each on 16 vCPUs (AMD EPYC, Intel Xeon).", "melt and quench of the insulator on the channel with PET-MAD, 10 runs (278 atoms): 1,175 to 3,281 s each on 16 vCPUs (AMD EPYC, Intel Xeon).", "r²SCAN relaxation of the stack in our DFT code, 10 runs (374 atoms): 157 to 358 s each on 16 vCPUs (AMD EPYC, Intel Xeon)."]}